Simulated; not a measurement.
{"formula": "AlVO4", "space_group": "P2/c", "property": "electronic permittivity and Born charges", "method": {"name": "HSE06 perturbation theory, with the ions held, on the structure from r²SCAN", "program": "dft", "known_error": "In our tests of HSE06 on 19 crystals without moments, the electronic permittivity was typically 2% from the measured one, and at worst 35% too low."}, "notes": ["The indices and the reflectance, at normal incidence, hold well below the gap and above the vibrations, and the polarisability is by Clausius and Mossotti's relation. A single permittivity is a mean over directions, and the single index and the reflectance follow from the mean electronic permittivity. The principal indices are listed lowest first, and the birefringence is their spread.", "Tensors have x along a and y in the plane of a and b, and a Born tensor is that of the atom at its site's listed position, with a row for each direction of the field. An element's sites are numbered in the structure's order.", "The structure's stability wasn't tested in HSE06.", "The remaining notes are on the crystal's structure and ground state.", "The gap in r²SCAN is typically 20 to 30% too narrow, by our tests."], "caution": "The crystal's structure or ground state is in some doubt; see the notes after the results.", "structure": {"cell": {"a": 4.346, "b": 5.354, "c": 4.693, "beta": 90.03}, "sites": [["Al", "2e", 0, 0.1626, 0.25], ["V", "2f", 0.5, 0.6771, 0.25], ["O", "4g", 0.2325, 0.1203, 0.5881], ["O", "4g", 0.2721, 0.3807, 0.0736]], "relaxed_in": "r²SCAN", "starting_structure": "a guess, made by putting other elements into a known structure and scaling its cell"}, "values": {"electronic_permittivity": 5.6, "refractive_index": 2.37, "principal_refractive_indices": [2.259, 2.302, 2.531], "birefringence": 0.271, "reflectance_below_the_gap": 0.165, "electronic_polarisability_Å3_per_formula_unit": 7.89, "electronic_permittivity_tensor": [[5.3, 0, 0.08], [0, 5.11, 0], [0.08, 0, 6.4]], "born_charges_e": [{"site": "Al", "mean": 4.08, "tensor": [[4.87, 0, 0.03], [0, 3.79, 0], [0, 0, 3.58]]}, {"site": "V", "mean": 5.93, "tensor": [[4.76, 0, 0.22], [0, 5.34, 0], [-0.02, 0, 7.7]]}, {"site": "O1", "mean": -2.48, "tensor": [[-2.78, -1.32, -0.93], [-1.46, -2.61, -0.77], [-0.98, -0.51, -2.05]]}, {"site": "O2", "mean": -2.53, "tensor": [[-2.04, -0.41, 0.81], [-0.3, -1.95, -0.58], [0.99, -0.75, -3.59]]}]}, "ground_state": {"method": "r²SCAN", "program": "dft", "energy_above_hull_meV_per_atom": 63, "magnetic_order": "none"}, "notes_on_the_results": {"notes": ["The remaining notes are on the crystal's structure and ground state.", "The crystal lies 63 meV per atom above another structure of this formula, one from the Materials Project in space group P-1."]}, "run_times": {"this_property": ["HSE06 single point (12 atoms, 48 k-points): 8 s on 16 vCPUs (Intel Xeon).", "HSE06 DFPT permittivity and Born charges with their ground state (12 atoms, 48 k-points, further k-points of its own for the field's response): 41 s on 16 vCPUs (Intel Xeon).", "Together these used 13 vCPU-minutes."]}}